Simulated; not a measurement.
{"formula": "Mg3WN4", "space_group": "Pmn2_1", "property": "phonon spectrum", "method": {"name": "harmonic phonons by finite displacements in r²SCAN", "program": "The DFT code for the forces and phonopy 4.13 for the interpolation, with our own scripts for the force constants and sums", "known_error": "In our tests of r²SCAN on insulators without moments, the highest optical frequency at Γ, without any longitudinal shift, was typically 1.3% from the measured one (91 crystals) and the entropy at 298 K 1.2% (62), with nine in ten within about 6 and 4%, but one soft polar mode was 30% too low."}, "notes": ["The force constants are from frozen waves at 12 distinct wavevectors, on a superlattice that is at least 11 Å across.", "The LO–TO splitting is from Born charges and ε∞ found by perturbation theory with r²SCAN.", "The sums over the modes are given whether or not the crystal survives to each temperature, and leave out anharmonicity and thermal expansion.", "An instability between the calculated wavevectors could be missed, as could a weak one to a uniform strain.", "The Debye temperature is that of a Debye spectrum with the same mean frequency, and can lie far from the usual one, which rests on the sound waves.", "The dispersion's lines are in the reciprocal axes of the conventional cell, and run from Γ up to the wave that doubles the primitive cell. A point with * is interpolated, which is least sure for the lowest branches, and can make a real mode imaginary. At ζ = 0 the longitudinal modes have their shift for that direction.", "Wavevectors q are in the reciprocal axes of the conventional cell.", "The values leave out spin–orbit coupling.", "The remaining notes are on the crystal's structure and ground state.", "The gap in r²SCAN is typically 20 to 30% too narrow, by our tests."], "values": {"has_imaginary_modes": false, "highest_frequency_cm-1": 929, "optical_frequencies_at_gamma_cm-1": [124, 139, 145, 192, 219, 240, 241, 243, 260, 265, 276, 278, 305, 305, 318, 324, 333, 355, 363, 369, 377, 440, 443, 453, 459, 464, 470, 472, 513, 521, 524, 524, 532, 534, 535, 559, 561, 719, 736, 760, 772, 780, 791, 911, 917], "frequencies_at_zone_boundary_cm-1": {"q = (0, 1/2, 0)": [75, 91, 111, 117, 123, 149, 152, 204, 228, 233, 248, 258, 262, 265, 280, 292, 304, 311, 323, 345, 346, 356, 377, 384, 435, 438, 456, 457, 474, 481, 484, 494, 527, 528, 529, 536, 536, 554, 559, 592, 723, 750, 761, 769, 785, 869, 915, 923], "q = (1/2, 0, 0)": [88, 88, 94, 94, 137, 137, 223, 223, 237, 237, 258, 258, 278, 278, 286, 286, 317, 317, 328, 328, 349, 349, 364, 364, 439, 439, 450, 450, 473, 473, 492, 492, 524, 524, 532, 532, 547, 547, 566, 566, 739, 739, 769, 769, 841, 841, 915, 915], "q = (0, 0, 1/2)": [105, 105, 106, 106, 130, 130, 166, 166, 172, 172, 228, 228, 253, 253, 262, 262, 285, 285, 349, 349, 380, 380, 397, 397, 447, 447, 451, 451, 480, 480, 514, 514, 528, 528, 529, 529, 551, 551, 566, 566, 745, 745, 762, 762, 818, 818, 925, 925], "q = (1/2, 1/2, 0)": [109, 109, 113, 113, 152, 152, 195, 195, 216, 216, 264, 264, 274, 274, 299, 299, 314, 314, 327, 327, 334, 334, 354, 354, 433, 433, 458, 458, 482, 482, 493, 493, 524, 524, 528, 528, 555, 555, 574, 574, 732, 732, 768, 768, 836, 836, 919, 919], "q = (1/2, 0, 1/2)": [117, 117, 120, 120, 142, 142, 160, 160, 197, 197, 214, 214, 234, 234, 297, 297, 306, 306, 331, 331, 367, 367, 381, 381, 437, 437, 464, 464, 475, 475, 497, 497, 530, 530, 532, 532, 549, 549, 582, 582, 744, 744, 772, 772, 816, 816, 926, 926], "q = (0, 1/2, 1/2)": [122, 122, 123, 123, 146, 146, 176, 176, 194, 194, 207, 207, 222, 222, 236, 236, 284, 284, 343, 343, 380, 380, 400, 400, 454, 454, 456, 456, 477, 477, 494, 494, 526, 526, 528, 528, 567, 567, 568, 568, 746, 746, 777, 777, 813, 813, 928, 928], "q = (1/2, 1/2, 1/2)": [123, 123, 139, 139, 145, 145, 180, 180, 196, 196, 215, 215, 232, 232, 253, 253, 313, 313, 328, 328, 338, 338, 401, 401, 453, 453, 457, 457, 479, 479, 493, 493, 523, 523, 541, 541, 548, 548, 565, 565, 774, 774, 783, 783, 793, 793, 929, 929]}, "dispersion_cm-1": {"(ζ, 0, 0)": {"ζ = 0": [0, 0, 0, 124, 139, 145, 192, 219, 241, 242, 243, 262, 265, 276, 278, 305, 305, 318, 324, 351, 355, 363, 369, 377, 440, 443, 455, 459, 464, 470, 472, 513, 521, 524, 532, 534, 535, 545, 559, 567, 736, 760, 772, 780, 791, 864, 911, 917], "ζ = 1/4*": [44, 47, 80, 127, 130, 140, 210, 213, 235, 254, 256, 258, 262, 272, 281, 294, 312, 317, 337, 342, 344, 357, 368, 370, 438, 445, 446, 457, 471, 473, 475, 506, 523, 524, 532, 532, 540, 547, 562, 567, 736, 753, 762, 777, 814, 858, 913, 916], "ζ = 1/2": [88, 88, 94, 94, 137, 137, 223, 223, 237, 237, 258, 258, 278, 278, 286, 286, 317, 317, 328, 328, 349, 349, 364, 364, 439, 439, 450, 450, 473, 473, 492, 492, 524, 524, 532, 532, 547, 547, 566, 566, 739, 739, 769, 769, 841, 841, 915, 915]}, "(0, ζ, 0)": {"ζ = 0": [0, 0, 0, 124, 139, 145, 192, 219, 240, 241, 243, 260, 265, 276, 290, 305, 305, 318, 327, 333, 355, 363, 369, 378, 440, 445, 453, 459, 464, 470, 472, 513, 521, 524, 529, 534, 535, 559, 561, 591, 719, 736, 760, 772, 784, 887, 911, 917], "ζ = 1/4*": [48, 52, 91, 120, 137, 141, 180, 214, 217, 236, 245, 252, 272, 278, 281, 306, 307, 309, 313, 349, 354, 361, 372, 380, 439, 439, 456, 457, 470, 472, 478, 506, 522, 525, 531, 535, 536, 557, 560, 590, 721, 744, 761, 770, 784, 877, 914, 920], "ζ = 1/2": [75, 91, 111, 117, 123, 149, 152, 204, 228, 233, 248, 258, 262, 265, 280, 292, 304, 311, 323, 345, 346, 356, 377, 384, 435, 438, 456, 457, 474, 481, 484, 494, 527, 528, 529, 536, 536, 554, 559, 592, 723, 750, 761, 769, 785, 869, 915, 923]}, "(0, 0, ζ)": {"ζ = 0": [0, 0, 0, 124, 139, 145, 192, 219, 240, 241, 243, 260, 276, 278, 280, 305, 305, 318, 324, 333, 357, 363, 377, 381, 440, 443, 453, 459, 470, 472, 513, 513, 524, 524, 528, 532, 534, 547, 559, 561, 719, 736, 772, 780, 791, 876, 913, 917], "ζ = 1/4": [57, 59, 91, 126, 131, 134, 173, 195, 210, 213, 238, 250, 254, 259, 261, 275, 307, 320, 323, 352, 355, 377, 390, 399, 440, 444, 453, 458, 475, 477, 508, 513, 523, 525, 532, 533, 541, 550, 562, 564, 727, 743, 764, 778, 793, 855, 921, 921], "ζ = 1/2": [105, 105, 106, 106, 130, 130, 166, 166, 172, 172, 228, 228, 253, 253, 262, 262, 285, 285, 349, 349, 380, 380, 397, 397, 447, 447, 451, 451, 480, 480, 514, 514, 528, 528, 529, 529, 551, 551, 566, 566, 745, 745, 762, 762, 818, 818, 925, 925]}}, "density_of_states": {"bin_width_cm-1": 50, "percent_of_modes": [0, 3, 9, 5, 9, 9, 7, 8, 4, 12, 12, 6, 0, 0, 3, 6, 3, 1, 4]}, "mean_frequency_cm-1": 425, "mean_frequency_by_element_cm-1": {"Mg": 320, "W": 203, "N": 560}, "debye_temperature_of_the_mean_frequency_K": 815, "widest_gap_cm-1": 127, "branch_groups": [{"branches": 24, "range_cm-1": [0, 403], "kinetic_energy_percent": {"Mg": 62, "W": 23, "N": 16}}, {"branches": 8, "range_cm-1": [432, 514], "kinetic_energy_percent": {"N": 74, "Mg": 25}}, {"branches": 8, "range_cm-1": [521, 592], "kinetic_energy_percent": {"N": 85, "Mg": 14}}, {"branches": 6, "range_cm-1": [719, 887], "kinetic_energy_percent": {"N": 91}}, {"branches": 2, "range_cm-1": [911, 929], "kinetic_energy_percent": {"N": 98}}], "zero_point_energy_meV_per_atom": 79.0, "vibrational_free_energy_meV_per_atom": {"50 K": 79, "100 K": 78, "200 K": 71, "298 K": 59, "600 K": -14, "1000 K": -165}, "vibrational_entropy_J_per_K_mol_atoms": {"50 K": 0.7, "100 K": 3.1, "200 K": 9.5, "298 K": 15.7, "600 K": 29.9, "1000 K": 41.8}, "isochoric_heat_capacity_J_per_K_mol_atoms": {"50 K": 1.8, "100 K": 5.8, "200 K": 13.1, "298 K": 17.5, "600 K": 22.5, "1000 K": 24.0}, "isochoric_specific_heat_at_298_K_J_per_g_K": 0.448, "mean_on_site_force_constant_N_per_m": {"Mg": 165, "W": 826, "N": 294}, "rms_displacement_along_one_axis_at_298_K_Å": {"Mg": 0.076, "W": 0.056, "N": 0.074}, "rms_displacement_along_one_axis_at_0_K_Å": {"Mg": 0.05, "W": 0.026, "N": 0.052}, "rms_displacement_by_axis_at_298_K_Å": {"Mg": {"a": 0.073, "b": 0.073, "c": 0.083}, "W": {"a": 0.054, "b": 0.054, "c": 0.061}, "N": {"a": 0.072, "b": 0.072, "c": 0.079}}}, "structure": {"cell": {"a": 6.734, "b": 5.821, "c": 5.243}, "sites": [["Mg", "2a", 0, 0.1622, 0], ["Mg", "4b", 0.2477, 0.3312, 0.4994], ["W", "2a", 0, 0.8295, 0.4911], ["N", "2a", 0, 0.1361, 0.5978], ["N", "2a", 0, 0.8271, 0.1378], ["N", "4b", 0.2308, 0.6772, 0.5986]], "relaxed_in": "r²SCAN", "starting_structure": "a calculated one from the Open Quantum Materials Database"}, "ground_state": {"method": "r²SCAN", "program": "dft", "energy_above_hull_meV_per_atom": 0, "magnetic_order": "none"}, "notes_on_the_results": {"notes": ["The optical frequencies at Γ are without the shift of the longitudinal modes, which takes none above the highest.", "The zone's boundary is listed only where a wave doubles the cell. The softest mode there has 64% of its kinetic energy on W, 19% on Mg and 17% on N, and moves the atoms mostly along a."]}, "run_times": {"this_property": ["r²SCAN single point, 29 runs (16 atoms, 64 k-points): 12 to 29 s each on 4 vCPUs (AMD EPYC), summing to 8.9 min.", "r²SCAN single point, 90 runs (32 atoms, 32 k-points): 11 to 32 s each on 16 vCPUs (AMD EPYC), summing to 29 min.", "r²SCAN single point, 54 runs (64 atoms, 16 k-points): 19 to 36 s each on 16 vCPUs, summing to 21 min.", "r²SCAN DFPT permittivity and Born charges with their ground state (16 atoms, 48 k-points, further k-points of its own for the field's response): 14 s on 4 vCPUs (AMD EPYC 9R45).", "phonopy, phonon spectrum and thermal properties from given force constants (16 atoms): 3 s on 4 vCPUs (AMD EPYC).", "phonopy, phonon density of states from given force constants (16 atoms): 1 s on 4 vCPUs (AMD EPYC).", "phonopy, phonon dispersion from given force constants (16 atoms): 1 s on 4 vCPUs (AMD EPYC).", "Together these used 14 vCPU-hours."]}}